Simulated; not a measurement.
{"material": "amorphous Y₆₄Hf₃₆ oxide", "nominal_atomic_percent": {"Hf": 13.43, "O": 62.69, "Y": 23.88}, "how_its_cells_were_made": "The learned potential PET-MAD-S 1.6 cooled 6 melts of about 100 atoms (starting temperature 4200 to 4500 K) at 97 to 880 K/ps, with its pressure corrected to DFT's, to 45% of their starting temperature, and then to 300 K in a few ps. VASP, in r²SCAN+rVV10 without spin, then relaxed each glass's atoms and volume at 0 K. Springs kept the hot anions from pairing. So fast a quench leaves more disorder than a real glass has, and the composition may really crystallise or unmix.", "cells": 6, "density": {"method": "The volume that VASP's r²SCAN+rVV10 gave after the learned potential's quench.", "known_error": "It was 4% from the measured density (root mean square) in 45 oxide glasses and dense films.", "g_per_cm3": 6.71}, "thermal_conductivity": {"method": "Calculated by the harmonic theory of Allen and Feldman, in r²SCAN+rVV10 without spin, by our plane-wave PAW DFT code. That relaxed each cell's atoms again at its volume, to 0.003 eV/Å, and found its force constants by perturbation theory, at 500 eV and Γ. They were interpolated to 4×4×4 wavevectors, with the long-ranged forces of the Born charges. A mode's diffusivity sums its couplings to the others by the heat flux, and we gave that sum's delta function a Gaussian's standard deviation of 0.99 to 1 meV, which is four spacings of the lower half of the modes. The modes have Bose–Einstein statistics, and the structure is frozen at every temperature. Anharmonicity, the long free paths of sound waves, any electrons' heat and a film's interfaces are left out.", "known_error": "It usually reads low, and it failed its check on films. For about 55 bulk oxide glasses at room temperature, it gave a median 0.8 of the measured value, and 0.65 to 1.1 for eight in ten. About a quarter of those were measured as diffusivities, which we multiplied by our own heat capacities. For 19 oxide and nitride films the median was 0.8 too, but that range was 0.5 to 1.6, and it predicted the changes between one laboratory's films no better than assuming none. In–Zn and In–Ga–Zn oxides read 0.45 to 0.75, and no oxide of Hf or Zr could be checked. Other temperatures are nearly unchecked, and the cold values can be much lower still, as Si₃N₄'s was at 100 K.", "numerical_tests": "In tests on three to fourteen oxide cells each, other k-points, a higher cutoff or HSE06 moved the value at 300 K by under 2%. Twice the atoms moved Al₂O₃'s by 2%, and SiO₂'s by −1 ± 8%. VASP's force constants, with our own sum, agreed within 3% in two cells.", "cautions": ["Some of these results are doubtful; see the notes after them."], "at_300_k_w_per_m_k": 0.872, "its_standard_error_over_the_cells": 0.02, "by_cell_at_300_k_w_per_m_k": {"1": 0.856, "2": 0.913, "3": 0.838, "4": 0.826, "5": 0.889, "6": 0.911}, "thermal_diffusivity_at_300_k_mm2_per_s": 0.364, "by_temperature_w_per_m_k": {"100 K": 0.458, "150 K": 0.626, "200 K": 0.741, "250 K": 0.819, "300 K": 0.872, "400 K": 0.936, "500 K": 0.97, "600 K": 0.99}, "notes_on_the_results": {"cautions": ["In cell 4, the Bragg reflections are near or over our limit for a glass, so there may be some crystalline order.", "In cell 5, some interpolated modes away from Γ are imaginary, and are left out."]}}, "minimum_thermal_conductivity": {"method": "Cahill and Pohl's formula, for comparison, with the speeds of sound from Voigt's averages of VASP's r²SCAN+rVV10 elastic constants. For those a learned potential proposed how the ions follow a strain.", "known_error": "For about 75 oxides and nitrides, the value at 300 K was a median 1.0 times the measured one, and 0.7 to 1.6 for eight in ten. Such cells' Young's moduli average about a fifth under the measured ones, so the speeds are probably a tenth low.", "longitudinal_and_transverse_speeds_km_per_s": [5.13, 2.61], "at_300_k_w_per_m_k": 0.9, "at_high_temperature_w_per_m_k": 1.0}, "thermodynamics": {"method": "Our harmonic sums over the same r²SCAN+rVV10 modes of our DFT code, at constant volume.", "known_error": "They weren't checked against measurements. They leave out anharmonicity, expansion, the glass transition and the configurational entropy.", "heat_capacity_j_per_g_k": {"100 K": 0.154, "150 K": 0.231, "200 K": 0.288, "250 K": 0.328, "300 K": 0.357, "400 K": 0.392, "500 K": 0.411, "600 K": 0.423}, "vibrational_entropy_at_300_k_j_per_k_and_mole_of_atoms": 21.4, "zero_point_energy_mev_per_atom": 61.7}, "vibrations": {"method": "Our sums over the same harmonic r²SCAN+rVV10 modes and Allen–Feldman diffusivities of our DFT code, with the cells pooled. A participation ratio is 1 where all atoms share a mode's energy equally.", "known_error": "They weren't checked against measurements. In four cells of various glasses, VASP's wavenumbers agreed within about 5 cm⁻¹ (root mean square). So small a cell describes the lowest band poorly, and overstates a localised mode's participation ratio.", "columns": ["per cent of the modes", "their mean diffusivity in mm²/s", "per cent of the conductivity at 300 K", "their mean participation ratio at Γ", "per cent of the infrared intensity at Γ, by the Born charges of every cell"], "by_wavenumber_per_cm": {"0 to 50": [1.8, 0.921, 5.7, 0.2, 0.2], "50 to 100": [7.7, 0.542, 14.4, 0.26, 1.2], "100 to 150": [10.8, 0.444, 16.2, 0.3, 2.2], "150 to 200": [10.2, 0.421, 14.1, 0.35, 4.0], "200 to 250": [9.3, 0.35, 10.3, 0.38, 7.8], "250 to 300": [8.7, 0.283, 7.5, 0.39, 14.4], "300 to 350": [7.8, 0.293, 6.5, 0.36, 18.8], "350 to 400": [8.0, 0.303, 6.5, 0.34, 16.0], "400 to 450": [7.8, 0.287, 5.6, 0.32, 12.4], "450 to 500": [7.0, 0.27, 4.3, 0.31, 8.2], "500 to 550": [6.1, 0.267, 3.4, 0.29, 5.5], "550 to 600": [4.8, 0.265, 2.5, 0.27, 3.6], "600 to 650": [4.0, 0.265, 1.8, 0.25, 2.2], "650 to 700": [2.7, 0.224, 0.9, 0.19, 1.6], "700 to 750": [2.0, 0.103, 0.3, 0.11, 1.0], "750 to 800": [1.1, 0.051, 0.1, 0.05, 0.6], "800 to 850": [0.2, 0.012, 0.0, 0.03, 0.2]}}, "dielectric_response": {"method": "Perturbation theory in r²SCAN+rVV10 by our DFT code, on a shifted 2×2×2 mesh, with the ions' part from the harmonic modes at Γ. One soft mode can dominate that part in a cell, so these are medians over every cell.", "known_error": "These weren't themselves checked against measurements. In 356 oxide cells both constants were a median 2% above those of a method in VASP, whose static constant erred by about 25% against measured oxides. That one was 1.6 to 1.8 times too high for five of nine films with much La or Zr, and only 0.4 to 0.6 of the four highest measured constants, those of Nb₂O₅, SrTa₂O₆, LaLuO₃ and a bismuth borate.", "electronic_dielectric_constant": 4.06, "static_dielectric_constant": 21.0, "mean_born_charges_e": {"Hf": 4.73, "O": -2.45, "Y": 3.78}}, "notes_on_the_results": {"remarks": ["2 of the 6 melts showed Bragg peaks at first, and ended amorphous only when cooled again, faster."]}, "run_times": ["r²SCAN+rVV10 relaxation, perturbation theory with a field and Allen–Feldman sums in our DFT code, 6 runs (99 to 102 atoms): 668 to 840 s each on 16 vCPUs (AMD EPYC, Intel Xeon)."]}